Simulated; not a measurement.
{"formula": "BaBiO2Cl", "space_group": "Cmcm", "property": "electric field gradients and quadrupole couplings", "method": {"name": "r²SCAN", "program": "dft", "known_error": "In our tests on 74 crystals, 83 quadrupole couplings of various elements lay typically 10% from the measured ones, and within 25% four times in five, though small ones can be far off."}, "notes": ["The gradients are for atoms at rest. Vzz is the tensor's principal value of largest size. A coupling is the size of eQVzz/h, for the isotope's tabulated quadrupole moment Q (Stone, IAEA, INDC(NDS)-0833, 2021, and for Bi arXiv:2503.19488). The gradients are calculated with harder PAW data than usual, which can change the gradients at elements other than Bi by about a tenth.", "Spin–orbit coupling is left out, which can move the gradients at and beside Bi. In our tests it moved some heavy elements' by next to nothing, and Bi's in Bi₂Se₃ by over half.", "The remaining notes are on the crystal's structure and ground state.", "With spin–orbit coupling a gap in r²SCAN is usually too narrow, so it needn't be nearer the real one than the gap without."], "values": {"sites": {"Ba": {"Vzz_1e21_V_per_m2": 3.03, "asymmetry": 0.63, "isotope": "137Ba", "quadrupole_coupling_size_MHz": 17.3, "highest_NQR_line_MHz": 9.18}, "Bi": {"Vzz_1e21_V_per_m2": -42.1, "asymmetry": 0.37, "Vzz_axis": "along b", "isotope": "209Bi", "quadrupole_coupling_size_MHz": 430, "highest_NQR_line_MHz": 70.8}, "O": {"Vzz_1e21_V_per_m2": 6.02, "asymmetry": 0.78, "isotope": "17O", "quadrupole_coupling_size_MHz": 3.72, "highest_NQR_line_MHz": 1.02}, "Cl": {"Vzz_1e21_V_per_m2": -0.58, "asymmetry": 0.67, "isotope": "35Cl", "quadrupole_coupling_size_MHz": 1.16, "highest_NQR_line_MHz": 0.619}}}, "structure": {"cell": {"a": 5.919, "b": 13.066, "c": 5.712}, "sites": [["Ba", "4c", 0, 0.1186, 0.25], ["Bi", "4c", 0, 0.4244, 0.25], ["O", "8e", 0.2743, 0, 0], ["Cl", "4c", 0, 0.7535, 0.25]], "relaxed_in": "r²SCAN", "starting_structure": "a calculated one from the Materials Project"}, "ground_state": {"method": "r²SCAN", "program": "dft", "energy_above_hull_meV_per_atom": 0, "magnetic_order": "none"}, "notes_on_the_results": {"notes": ["By Löwdin's projections, Bi's p orbital along the axis of Vzz holds 0.76 electrons, and the two across it 0.53 each on average. These counts move charge from anions to cations, so they compare only between sites with like neighbours, and to about 0.03 electron. In our tests such counts followed large changes of a gradient, but not always those of about 10%.", "The remaining notes are on the crystal's structure and ground state.", "Without spin–orbit coupling, a wide gap in r²SCAN of an oxide of Bi is typically within about 10% of the measured edge of absorption."]}, "run_times": {"this_property": ["r²SCAN single point with electric field gradients (10 atoms, 200 k-points, 800 eV cutoff): 27 s on 4 vCPUs (AMD EPYC).", "r²SCAN single point (10 atoms, 200 k-points): 11 s on 4 vCPUs (AMD EPYC).", "Together these used 2.5 vCPU-minutes."]}}